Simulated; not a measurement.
{"formula": "Ti5Fe4Ga", "space_group": "P4/mmm", "property": "optical response and colour of a metal", "method": {"name": "r²SCAN", "program": "dft", "known_error": "In our tests on 21 metals, its reflectance near 633 nm missed the measured one by 4 percentage points in the median, but by 19 to 28 in copper, TiN and AuAl₂, and in an earlier test by 38 in VN."}, "notes": ["The spectrum is that of independent particles, without local fields or spin–orbit coupling. The free electrons' damping isn't calculated, but taken as 0.1 eV. The transitions between bands are smeared by 0.1 eV, and their lifetimes, which would smooth peaks and dips, are left out.", "A reflectance is a flat surface's at normal incidence, and the colour is that of its mirror reflection in daylight. They and ε are means over polarisations. The film is free-standing and has that mean ε, and the sunlight is AM1.5G. The sphere is far smaller than the wavelength, and a value for a range is a mean over photon energy. The dip is the lowest clear local minimum from 390 to 750 nm, and its place is only rough.", "These are the figures of the magnetic order that is given, and can change much with that order. The plasma energy and colour can be far off if the moments are false.", "The lowest plasmon is taken as the first energy at which ε₁ rises through zero with an ε₂ under 2, or under 5 if that zero is sharp. The strongest peak of energy loss can lie far higher. Over 8 eV ε₁ often grazes zero, so the plasmon can be many eV wide, and another zero could have counted. Its energy hasn't been tested against measurement.", "The remaining notes are on the crystal's structure and ground state.", "r²SCAN puts the magnetic metals Cr, Fe and Co too low in energy beside many of their compounds, so one that has been made can seem unstable, most of all where that element is among its competing phases.", "r²SCAN can give a metal moments that are too large, or that the real one lacks, and can choose the wrong order."], "caution": "The crystal's structure or ground state is in some doubt; see the notes after the results.", "structure": {"cell": {"a": 3.038, "c": 15.09}, "sites": [["Ti", "1a", 0, 0, 0], ["Ti", "2g", 0, 0, 0.1966], ["Ti", "2g", 0, 0, 0.389], ["Fe", "2h", 0.5, 0.5, 0.0991], ["Fe", "2h", 0.5, 0.5, 0.2997], ["Ga", "1d", 0.5, 0.5, 0.5]], "relaxed_in": "r²SCAN", "starting_structure": "a calculated one from the Alexandria database"}, "values": {"unscreened_plasma_energy_of_free_electrons_eV": 3.73, "least_unscreened_plasma_energy_over_polarisations_eV": 2.32, "polarisation_of_plasmon_and_onset": "across c", "lowest_plasmon_eV": 15.53, "interband_onset_eV": null, "reflectance_percent": {"450 nm": 48, "550 nm": 49, "633 nm": 53, "650 nm": 53}, "permittivity_at_633_nm": {"ε1": 3.2, "ε2": 22}, "dip_in_reflectance": {"wavelength_nm": 440, "reflectance_percent": 48}, "interband_ε2": {"0.5 eV": 58, "0.75 eV": 40, "1 eV": 32, "1.25 eV": 31, "1.5 eV": 25, "2 eV": 21, "3 eV": 19, "5 eV": 8.9}, "colour_CIELAB": {"L*": 76, "a*": 1, "b*": 2, "C*": 2}, "sunlight_absorbed_by_an_opaque_piece_percent": 44, "daylight_through_a_10_nm_film_percent": 23, "width_of_hyperbolic_range_eV": 0.0, "absorption_of_a_small_sphere_in_water_um2_per_um3": {"400 to 700 nm": 11, "700 to 1350 nm": 4.9}, "mean_interband_ε2_from_800_to_2500_nm": 36}, "ground_state": {"method": "r²SCAN", "program": "dft", "energy_above_hull_meV_per_atom": 26, "magnetic_order": "ferrimagnetic", "kind_of_order_is_decided_in_this_method": false}, "notes_on_the_results": {"notes": ["The free electrons' plasma energy is 3.73 eV (4.3 across c and 2.3 along c). The plasmon is given for light polarised across c, where the crystal conducts best. That polarisation's ε₁ first rises through zero at 0.93 eV, but with an ε₂ of 30 that is too damped to count as a plasmon. The lowest zero that is sharp, or has little loss, is the plasmon at 15.53 eV.", "Up to 8 eV, the mean ε₂ of the transitions between bands has a local peak of 22 at 3.5 eV. For light polarised across c, the ε₂ of the transitions between bands is already over 1 at 0.3 eV, the lowest energy that is looked at, so no onset is given. A clear window, in which it stays under 1 just above the plasmon, is looked for only where the plasmon lies under 5 eV.", "The absorption of a small sphere of it in water has no strong, clear peak between 0.5 and 5 eV, but rises to 58 μm² per μm³ by 5 eV. The sphere's plasmon needs ε₁ near −3.5 and a small ε₂.", "From 0.3 eV, the lowest energy that is looked at, to 0.64 eV, ε₁ is negative for one polarisation and positive for another, and that is the widest of several such stretches. But to count as hyperbolic it has to be larger in size than ε₂ in both, and no such range is 0.05 eV wide. Within that stretch it comes nearest at 0.43 eV, where ε is −71 + 71i across c and 41 + 90i along c.", "The remaining notes are on the crystal's structure and ground state.", "The magnetic order is undecided, since the lowest states are too close to rank with confidence."]}, "run_times": {"this_property": ["r²SCAN single point with independent-particle optics (10 atoms, 676 k-points, 338-point k-mesh for the optics, 163 bands, k·p interpolation between the k-points, spin-polarised): 90 s on 16 vCPUs (AMD EPYC)."]}}